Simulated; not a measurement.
{"fragment": "NH2NH", "formula": "H3N2", "covered_by": "(Cp)*, 3 in the cell, or 1.9 a nm²", "abbreviations": {"Cp": "cyclopentadienyl, C5H5"}, "face": "Rh(111)", "about": "Part of a network of reactions for the thermal atomic layer deposition of Rh on itself. The slab was cut from the crystal at rev-vdW-DF2's lattice (a = 3.811 Å), and is 6.6 Å thick, with its lowest 50% of atoms held. In rev-vdW-DF2's tests of this slab with Cl, CO and an adatom, a finer k-mesh than the energies' moved an energy of adsorption by up to 0.01 eV (0.6%), a wider cell (where the site was the same) by 0.04 eV (2.1%), and more held layers by 0.06 eV (3.0%), where the percentages are of those energies' mean size. The clean slab has no moment in rev-vdW-DF2, but r²SCAN+rVV10 has a magnetic state that is 3 meV an atom lower, which isn't used.", "method": "Plane-wave PAW DFT in our DFT code. rev-vdW-DF2 made the structures and vibrations, from starts that learned potentials proposed, and r²SCAN+rVV10, optB88-vdW and RPBE are single points on those structures. optB88-vdW is close kin to rev-vdW-DF2, so their agreement shows little. RPBE has no dispersion, so it binds large fragments too weakly, to the slab and to each other. A star marks what is adsorbed. Energies are electronic, with no zero-point energy unless they say so. PET-MAD ran with D3 dispersion. The slab is Rh100, with its lowest 50 atoms held, in a cell of 1.57 nm² by 22.5 Å, with a dipole correction. Its k-mesh is 2×2 shifted for structures and 3×3 for energies, which are extrapolated from a Gaussian smearing of 0.2 eV. Each energy had a search for lower electronic states. rev-vdW-DF2's also tested for a magnet, and the other methods have spin only where it found one. In a bond or a structure the slab's atoms are marked (s) and the layer's (l), and z is from the slab's highest atom under the layer alone. Atoms count as bonded within 1.22 times the sum of their covalent radii plus 0.1 Å, and hollows of different stacking aren't told apart. Wavenumbers are with the slab held still, so by the reduced mass the stretch of a bond to one of its atoms is too low, by up to about half where that atom is much the lighter. The layer is held still too, so the stretch of a heavy atom's bond to one of its light atoms can be several times too low. The layer's copies are spectators, and whatever the equation names is added to them. Every structure has that same count, which stay whole on the slab but are arranged anew, and its energy is taken against the layer alone, as its own search arranged it, which needn't be the lowest way. What is added can squeeze the spectators into the rest of a small cell, which can cost more than on a wide face at this coverage. Only a metal atom that is added, bare or in a complex, may bond to spectators, and not if one of its ligands is their like. Any other bond to one counts as another species, and so as another step. Whether such a layer would form, or last at a process's temperature, isn't tested here.", "the_layer_alone_in_rev-vdW-DF2": {"copies_by_their_bonds": {"C to 1 Rh (×5)": 3}}, "known_errors": ["Against 9 binding energies of H, O and small molecules on Ru, Rh and Ir, derived from measurements, the mean absolute error was 0.33 eV (29% of the mean size) in rev-vdW-DF2, 0.49 (43%) in r²SCAN+rVV10, 0.33 (29%) in optB88-vdW and 0.29 (25%) in RPBE. In rev-vdW-DF2, all of them were too strong. RPBE's error is mostly that of NH₃ and two alkanes, which it binds too weakly or not at all. In rev-vdW-DF2, 7 differences between them of over 0.2 eV (0.61 on average) were 25% off, and 100% had the right sign. So rev-vdW-DF2 missed our pass mark (0.2 eV and 25%, with differences under 50% off and 85% right in sign). Trends between faces are barely tested. No measured case had a halogen, a precursor or a large ligand, or was on Mo or a compound.", "That check is of clean faces. Among spectators only two values were checked, water's binding among O on Ru and CO's barrier to burning among O on Rh (with 0.44 of a layer, against the measured 0.5), and the mean absolute error was 0.18 eV (20% of the mean size) in rev-vdW-DF2, 0.33 (37%) in r²SCAN+rVV10, 0.18 (21%) in optB88-vdW and 0.27 (30%) in RPBE. These are too few for a pass.", "A lower arrangement may exist. A fragment that is no step's reactant has seldom had such a start.", "Of 161 random states and tops on covered faces, a search twice as long from another seed found one lower by over 0.1 eV for 29 (18%), by 1.12 eV at most, and only a higher one for 25. It found one for 1 of the 2 that had none.", "In 14 random cases with no spin in the narrower cells, VASP's r²SCAN+rVV10 gave the saddles' heights over their two ends within 0.008 eV of this program's on average (1.0% of their mean size), and 0.04 eV at worst."], "search": "The learned potential PET-MAD relaxed 73 starts, and then 32 changes to the lowest. Some were set aside, as it bonded to a spectator (1 start). Another learned potential relaxed the lowest again. DFT relaxed 4 of the proposed structures.", "reaction": "2 NH3(g) → NH2NH* + 1.5 H2(g)", "its_energy_eV": {"covered": {"rev-vdW-DF2": 0.78, "r²SCAN+rVV10": 0.77, "optB88-vdW": 0.78, "RPBE": 1.92, "range": "1.15 eV, 108% of their mean size (0.01 eV without RPBE)", "signs": "agree"}, "clean": {"rev-vdW-DF2": 0.45, "r²SCAN+rVV10": 0.42, "optB88-vdW": 0.47, "RPBE": 1.5}}, "rise_from_the_clean_face_eV": {"rev-vdW-DF2": 0.33, "r²SCAN+rVV10": 0.35, "optB88-vdW": 0.31, "RPBE": 0.41, "range": "0.10 eV, 29% of their mean size (0.04 eV without RPBE)", "signs": "agree"}, "in_rev-vdW-DF2": {"bonded": "N to 2 Rh; N to 1 Rh", "bonded_on_the_clean_face": "N to 2 Rh; N to 1 Rh", "bonds_to_the_slab_Å": {"N1–Rh(s)": [2.08, 2.08], "N3–Rh(s)": [2.13]}, "own_bonds_Å": {"N1–H2": 1.03, "N1–N3": 1.45, "N3–H4": 1.03, "N3–H5": 1.03}, "bader_charge_e": -0.2, "bader_charges_e": {"N1": -0.64, "H2": 0.35, "N3": -0.66, "H4": 0.37, "H5": 0.37}, "work_function_eV": {"the_layer_alone": 4.02, "with_it": 3.6}, "wavenumbers_cm-1": "186 226 335 376 458 597 643 871 996 1180 1263 1534 3259 3296 3361", "to_the_nearest_spectators_Å": ["H2–H(l) 3.11", "H2–H(l) 3.12", "H4–H(l) 4.07"], "structure_Å": "N1 0.00 0.00 1.49; H2 -0.54 -0.31 2.31; N3 1.21 0.70 1.86; H4 1.00 1.57 2.38; H5 1.86 0.09 2.38; Rh(s) 0.42 -1.28 -0.10; Rh(s) -0.90 1.00 -0.10; Rh(s) 1.85 1.06 -0.13; H(l) -3.65 -0.32 2.42; H(l) -2.10 -3.01 2.43; H(l) 0.54 5.61 2.37"}, "notes": ["Some of the clean face's values are from a cell of another width."], "run_times": ["a search for a fragment's layers with the learned potential PET-MAD (160 atoms): 1,438 s on 16 vCPUs (AMD EPYC).", "anneals by molecular dynamics, and relaxations with a learned potential, and not DFT (130 atoms): 100 s on one shared H100.", "relaxations with a learned potential, and not DFT, 2 runs (130 to 135 atoms): 1 to 2 s each on one shared H100.", "rev-vdW-DF2 relaxation of a slab in our DFT code, 8 runs (130 to 135 atoms): 118 to 710 s each on 16 vCPUs (AMD EPYC, Intel Xeon).", "rev-vdW-DF2 single point on a slab in our DFT code, with a search for lower electronic states, 4 runs (130 to 135 atoms): 82 to 1,001 s each on 16 vCPUs (AMD EPYC).", "a search for a fragment's poses with the learned potential PET-MAD (105 atoms): 168 s on 16 vCPUs (AMD EPYC).", "a search for a fragment's poses among spectators with the learned potential PET-MAD (135 atoms): 508 s on 16 vCPUs (AMD EPYC).", "r²SCAN+rVV10 single point on a slab in our DFT code, with a search for lower electronic states, 2 runs (130 to 135 atoms): 442 to 463 s each on 16 vCPUs (AMD EPYC).", "optB88-vdW single point on a slab in our DFT code, with a search for lower electronic states, 2 runs (130 to 135 atoms): 140 to 144 s each on 16 vCPUs (AMD EPYC).", "RPBE single point on a slab in our DFT code, with a search for lower electronic states, 2 runs (130 to 135 atoms): 95 to 123 s each on 16 vCPUs (AMD EPYC).", "rev-vdW-DF2 force constants of an adsorbate by finite differences in our DFT code (135 atoms): 2,827 s on 16 vCPUs (Intel Xeon)."]}